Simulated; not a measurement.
{"formula": "Y2RhPd3Ge4", "space_group": "P-4m2", "property": "Bader charges", "method": {"name": "r²SCAN, with Bader's analysis of the density", "program": "our DFT code", "known_error": "In our tests on over 100 crystals, our DFT code's and VASP's mean charges of an element differed by 0.01 e in the median, and by about 0.3 e at most, in perchlorates, where our DFT code's match a calculation with all the electrons."}, "notes": ["Sites are numbered by element in the order of the structure's list, and are given only where an element's atoms differ by 0.05 e or more.", "A Bader charge is not an oxidation state: in a salt it's usually smaller, and in an alloy it also counts how the atoms share the space.", "Our own script averages the atoms' charges, and gives any maximum of the density on a bond between two like atoms of a non-metal or metalloid to those atoms.", "Electrons between the atoms, as in an electride, count as an atom's unless the density has a maximum there."], "structure": {"cell": {"a": 4.113, "c": 10.651}, "sites": [["Y", "2g", 0, 0.5, 0.2459], ["Rh", "1a", 0, 0, 0], ["Pd", "1b", 0.5, 0.5, 0], ["Pd", "2g", 0, 0.5, 0.6394], ["Ge", "1c", 0.5, 0.5, 0.5], ["Ge", "1d", 0, 0, 0.5], ["Ge", "2g", 0, 0.5, 0.8674]], "relaxed_in": "r²SCAN", "starting_structure": "a calculated one from the Alexandria database"}, "values": {"mean_charges_e": {"Y": 1.78, "Rh": -0.67, "Pd": -0.89, "Ge": -0.06}, "charges_of_unlike_sites_e": {"Pd1": -0.61, "Pd2": -1.02, "Ge1": 0.02, "Ge2": 0.01, "Ge3": -0.14}, "mean_basin_volumes_Å3": {"Y": 15.8, "Rh": 19.3, "Pd": 20.2, "Ge": 17.2}}, "ground_state": {"method": "r²SCAN", "program": "our DFT code", "energy_above_hull_meV_per_atom": 46, "magnetic_order": "none"}, "run_times": {"this_property": ["Our DFT code, r²SCAN single point with Bader charges (10 atoms, 486 k-points): 41 s on 4 vCPUs (AMD EPYC)."]}}